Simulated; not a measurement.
{"formula": "Sc2ZrCo9", "space_group": "R-3m", "property": "magnetic ground state among collinear orders", "method": {"name": "r²SCAN", "program": "dft", "known_error": "On metals of V to Ni other than oxides and halides in our tests, it told rightly whether a magnet has a net moment or is an antiferromagnet in 82 of 96, made strong magnets' net moments 14% too large on average, and gave moments to 13 of 22 that have no magnetic order. Its competing phases and elements may have used any of our builds. Put on one zero, their energies agreed within 0.13 meV per atom in nine of ten, but about one magnetic run in fifty ended in another state."}, "notes": ["The moments are spins alone, and a site's is that within a sphere whose radius is about 0.4 of its atom's shortest bond.", "A label such as Co1 counts that element's sites, in the structure's order.", "Moments that are too large can reverse the polarisation's sign, as they do in iron.", "r²SCAN puts the magnetic metals Cr, Fe and Co too low in energy beside many of their compounds, so one that has been made can seem unstable, most of all where that element is among its competing phases.", "In our tests r²SCAN made most magnetic metals' net moments too large, a few by over half. A weak moment can be several times too large, and even a large one may not be real."], "caution": "Some of these results are doubtful; see the notes after them.", "values": {"magnetic_order": "ferromagnetic", "kind_of_order_is_decided_in_this_method": true, "net_moment_μB_per_formula_unit": 12.01, "magnetisation_T": 0.88, "site_moments_μB": {"Sc": -0.4, "Zr": -0.46, "Co1": 1.74, "Co2": 1.69, "Co3": 1.7}, "spin_polarisation_at_fermi_level_percent": -56, "list_of_orders": [{"order": "parallel spins", "energy_meV_per_magnetic_atom": 0}, {"order": "spins opposed in none of the Co3–Co3 pairs at 2.40 Å, half of the Co2–Co3 pairs at 2.41 Å and all of the Co1–Co2 pairs at 3.92 Å", "energy_meV_per_magnetic_atom": 63}, {"order": "spins opposed in none of the Co3–Co3 pairs at 2.40 Å, half of the Co2–Co3 pairs at 2.41 Å and none of the Co1–Co2 pairs at 3.92 Å", "energy_meV_per_magnetic_atom": 69}]}, "structure": {"cell": {"a": 4.83, "c": 23.577}, "sites": [["Sc", "6c", 0, 0, 0.1419], ["Zr", "3a", 0, 0, 0], ["Co", "3b", 0, 0, 0.5], ["Co", "6c", 0, 0, 0.3337], ["Co", "18h", 0.1654, 0.8346, 0.2501]], "relaxed_in": "r²SCAN", "starting_structure": "a calculated one from the Alexandria database"}, "ground_state": {"method": "r²SCAN", "program": "dft", "energy_above_hull_meV_per_atom": 29}, "notes_on_the_results": {"notes": ["By their coarse meshes of k-points, the list's energies can be several meV off.", "The polarisation is averaged over about 0.1 eV, and is negative since it favours the minority spin.", "The opposed moments on Sc and Zr are too small to count in the order's name, and over 0.5 μB they would make it ferrimagnetic.", "This is the lowest state found from 15 collinear starts. The list's distances and energies, per Co, are from rougher runs with fewer k-points, on the structure relaxed from parallel spins. With the two compared states relaxed and with the full k-points, the best other state lies 49 meV per Co higher. The list leaves out further states, from +105 up."]}}